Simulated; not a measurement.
{"formula": "FePd5", "space_group": "P-62m", "property": "electric field gradients and quadrupole couplings", "method": {"name": "r²SCAN", "program": "our DFT code", "known_error": "In our tests on 74 crystals, none a known magnet or with a U, 83 quadrupole couplings lay typically 10% from the measured ones, but small ones can be far off, and in four salts with nearly degenerate d orbitals Fe's Mössbauer splittings were mostly 1.6 to 3 times too large."}, "notes": ["The gradients are for atoms at rest. Vzz is the tensor's principal value of largest size. A coupling is the size of eQVzz/h, for the isotope's tabulated quadrupole moment Q (Stone, IAEA, INDC(NDS)-0833, 2021). A site's number counts its element's sites in the structure's order.", "The gradients are those of the magnetic state, whose order, uneven filling of the orbitals or slight distortion can give a site a gradient or an asymmetry that the structure's symmetry forbids. Where it makes a site's atoms differ, the largest is given. An NQR line leaves out the hyperfine field of that order, which would split it.", "The remaining notes are on the crystal's structure and ground state.", "r²SCAN puts the magnetic metals Cr, Fe and Co too low in energy beside many of their compounds, so one that has been made can seem unstable, most of all where that element is among its competing phases.", "r²SCAN can give a metal moments that are too large, or that the real one lacks, and can choose the wrong order."], "caution": "Some of these results are doubtful; see the notes after them.", "structure": {"cell": {"a": 4.758, "c": 4.468}, "sites": [["Fe", "1a", 0, 0, 0], ["Pd", "2c", "1/3", "2/3", 0], ["Pd", "3g", 0.329, 0, 0.5]], "relaxed_in": "r²SCAN", "starting_structure": "a calculated one from the Alexandria database"}, "values": {"sites": {"Fe": {"Vzz_1e21_V_per_m2": 0.0}, "Pd1": {"Vzz_1e21_V_per_m2": -1.95, "asymmetry": 0.0, "Vzz_axis": "along c", "isotope": "105Pd", "quadrupole_coupling_size_MHz": 31.1, "highest_NQR_line_MHz": 9.33}, "Pd2": {"Vzz_1e21_V_per_m2": -0.7, "asymmetry": 0.16, "Vzz_axis": "at right angles to c", "isotope": "105Pd", "quadrupole_coupling_size_MHz": 11.1, "highest_NQR_line_MHz": 3.33}}}, "ground_state": {"method": "r²SCAN", "program": "our DFT code", "energy_above_hull_meV_per_atom": 28, "magnetic_order": "ferromagnetic"}, "notes_on_the_results": {"notes": ["At Pd2, a coarser mesh of k-points changes the gradient by 6%.", "By Löwdin's projections, Pd1's d orbitals hold 9.38 electrons, and dxy + dx²−y² − (dxz + dyz)/2 − dz² is +0.01, with z along the axis of Vzz; Pd2's d orbitals hold 9.33 electrons, and dxy + dx²−y² − (dxz + dyz)/2 − dz² is 0.00, with z along the axis of Vzz. These counts move charge from anions to cations, so they compare only between sites with like neighbours, and to about 0.03 electron. A positive imbalance makes Vzz more positive, but uneven p orbitals, which aren't counted, often outweigh it.", "At Fe, Vzz is under 0.005 in size, and is counted as zero.", "The gradient at Pd1 and Pd2 is what is left of large parts that cancel. In our repeats of gradients over 0.3 × 10²¹ V/m² that passed our other checks, our DFT code's and VASP's sizes differed by over a quarter at 3 of 36 sites of Pd and 12 of 55 of Pt.", "The remaining notes are on the crystal's structure and ground state.", "The crystal lies 28 meV per atom above another structure of this formula, one from Alexandria in space group Cmmm."]}, "run_times": {"this_property": ["Our DFT code, r²SCAN single point with electric field gradients, 2 runs (6 atoms, spin-polarised): 43 s (14×14×14 k-mesh) and 75 s (5,202 k-points) on 16 vCPUs (AMD EPYC).", "Our DFT code, r²SCAN single point (6 atoms, 11×11×11 k-mesh, spin-polarised): 80 s on 4 vCPUs (AMD EPYC).", "Together these used 37 vCPU-minutes."]}}